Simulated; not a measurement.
{"formula": "Gd3AlC", "space_group": "Pm-3m", "property": "pair of antisites", "of": {"defect": "Al and Gd on each other's sites", "ends_as": "another defect, in which an exchanged atom lies far from the site that it was given", "charge": 0}, "method": {"name": "r²SCAN supercell, relaxed in a fixed cell", "program": "dft", "known_error": "It wasn't checked against measurement; in our tests larger cells changed it by up to 0.52 eV, and may change it by more where the two atoms aren't neighbours or leave their sites."}, "notes": ["Two nearby atoms of unlike elements, from among Al and Gd, were exchanged in an antiferromagnetic supercell of 50 atoms that repeats every 11.0 Å, and all atoms were relaxed in the fixed cell.", "The remaining notes are on the crystal's structure and ground state.", "r²SCAN can choose the wrong magnetic order in a metal."], "caution": "The crystal's structure or ground state is in some doubt; see the notes after the results.", "structure": {"cell": {"a": 4.944}, "sites": [["Gd", "3c", 0, 0.5, 0.5], ["Al", "1a", 0, 0, 0], ["C", "1b", 0.5, 0.5, 0.5]], "relaxed_in": "r²SCAN", "starting_structure": "a calculated one from the Materials Project"}, "values": {"energy_to_exchange_two_nearby_atoms_eV": 3.16}, "ground_state": {"method": "r²SCAN", "program": "dft", "energy_above_hull_meV_per_atom": 0, "magnetic_order": "antiferromagnetic"}, "notes_on_the_results": {"notes": ["The cheapest pair is Al–Gd (3.49 Å), whose exchange takes 3.16 eV.", "The exchanged Gd ends 1.5 Å from the site that it was given, so the energy is that of what the swap turns into, and not of a plain pair of antisites. The distances that shorten by 0.4 Å or more, to under 3.6 Å, are 1 Al–Gd from 3.49 to 2.85 Å, 2 C–Gd from 4.24 to 2.53 Å, 2 Al–Gd from 3.49 to 3.02 Å, 2 Al–Al from 3.50 to 2.94 Å and 1 C–C from 4.94 to 3.55 Å. In all, 1 Al, 1 Gd and 2 C move by 0.7 to 1.5 Å.", "The exchanged atoms' moments: Gd +7.0 μB, against +7.0 on its own site. Each is counted in a sphere whose size follows the atom's shortest bond, so part of a change can come from that. It has a net moment of 0.46 μB. The defect shifts the Fermi level of so small a cell, so the energy can lie 0.5 eV above a lone defect's.", "One Al lies 6.1 Å away, about as far as the supercell reaches, yet its bond to one Gd, which is 4.9 Å from the defect, goes from 3.51 to 3.66 Å. So the distortion may be that of the defect and its copies together, and a lone one's may differ. A learned potential (PET-OMat) gave DFT its first guesses, and found no other low minimum by pushing the atoms around this pair, leaving aside any in which it goes back. Also relaxed: another Al–Gd (3.49 Å), 0.02 eV higher; Al–Gd (3.51 Å), 0.41 eV higher. Part of that comparison is only on the relaxation's coarser k-points.", "The remaining notes are on the crystal's structure and ground state.", "In its magnetic order, a distortion strains the crystal by up to 0.3% and shifts atoms by up to 0.05 Å, which is averaged out in the structure that is given."]}, "run_times": {"this_property": ["The learned potential PET-OMat, relaxations of a supercell with an antisite pair (50 atoms, 3 defect positions): 28 s on 16 vCPUs (AMD EPYC).", "r²SCAN relaxation in a fixed cell, 4 runs (50 atoms, 18 k-points, spin-polarised): from 2.9 min (5 steps) to 10 min (10 steps) on 16 vCPUs (AMD EPYC), summing to 26 min.", "r²SCAN single point, 4 runs (spin-polarised): from 72 s (10 atoms, 720 k-points) to 9.7 min (50 atoms, 18 k-points) on 16 vCPUs (AMD EPYC), summing to 17 min.", "r²SCAN single point (10 atoms, 90 k-points, spin-polarised): 33 s on 4 vCPUs (AMD EPYC).", "r²SCAN single point, 3 runs (50 atoms, 144 k-points, spin-polarised): 8.4 to 11 min each on 32 vCPUs (AMD EPYC), summing to 30 min.", "Together these used 28 vCPU-hours.", "Its runs, timed or not, include those on the perfect crystal."]}}